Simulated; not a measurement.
{"material": "amorphous B₀.₇Sc₀.₃O₁.₅ on AlGaAs₂", "family": "amorphous insulators on silicon, germanium and other cubic channels", "design": {"channel": "AlGaAs2", "host": "B", "guest": "Sc", "share": 0.3, "nitrogen": 0}, "what": "one cell of amorphous B₀.₇Sc₀.₃O₁.₅", "formula": "Sc15B35O75", "method": "Quenched from the melt with the learned potential PET-MAD, which also gave the vibrations, and relaxed with its cell in r²SCAN (our DFT code). The gap with vibrations is from one snapshot, so its difference from the gap at rest is noisy. A gap is at Γ. It passes over one filled level for every 20 anions, and up to as many empty ones that are spread over fewer than ten atoms. The optical permittivity is from r²SCAN in VASP.", "check_against_measurements": {"summary": "This method failed its check, against internal photoemission from one group on 12 channels and photoemission from seven groups on silicon. Between channels, a change in the insulator's conduction edge over the channel's valence edge was 0.68 eV off (root mean square), where 0.5 was allowed and predicting no change gives 0.70. A change of insulator was 0.69 eV off for electrons, against 0.64, and 0.87 for holes, against 0.92. Without silica, both were about twice as far off as predicting no change. Against internal photoemission, the conduction edges of insulators other than silica lay 0.5 eV too low on silicon, on average, and 0.5 eV too high on germanium. Barriers for holes were 0.7 eV too high on average, and Al₂O₃'s and HfO₂'s on silicon 0.9 to 2.3 eV too high. Nine of the alloy channels weren't compared, SiGe among them. The channel's gap, which the barrier for electrons subtracts, is unchecked, as are the density, the permittivity and the bonds.", "properties": {}}, "caveats": ["By our own rule, a cell is partly crystallised if its cations' strongest Bragg peak is over half a perfect crystal's. Glassy ones have 0.15 to 0.4 of it, and some lie between.", "The hybrid's gaps of these glasses can miss those of real films by about 2 eV either way. Silica's is 9.9 eV against a measured 8.9 (Afanas'ev and Stesmans, 2000)."], "quench_ps": 14.4, "partly_crystallised": false, "density_g_cm3": 2.37, "optical_permittivity_zz": 2.679, "gap_ev": {"r2scan": 4.799, "hse06": 6.161, "dielectric_dependent_pbe0": 8.15, "dielectric_dependent_pbe0_with_vibrations": 7.811}, "cations": {"B": {"anions_around": 3.057, "median_bond_angstrom": 1.376}, "Sc": {"anions_around": 6.467, "median_bond_angstrom": 2.143}}, "largest_force_left_ev_angstrom": 0.06, "structure_from_learned_potential": {"lattice_angstrom": [[11.816, 0.0, 0.0], [0.0, 11.816, 0.0], [0.0, 0.0, 11.816]], "sites_fractional": [["B", 0.6919, 0.5504, 0.7831], ["O", 0.864, 0.453, 0.1742], ["O", 0.6271, 0.645, 0.0223], ["O", 0.4507, 0.0257, 0.5447], ["B", 0.2369, 0.4902, 0.39], ["O", 0.14, 0.9119, 0.0407], ["O", 0.8373, 0.9566, 0.6383], ["B", 0.8148, 0.0642, 0.7127], ["O", 0.0625, 0.3521, 0.2788], ["Sc", 0.3965, 0.993, 0.7088], ["B", 0.1571, 0.7378, 0.5603], ["O", 0.3755, 0.6508, 0.728], ["O", 0.1324, 0.1905, 0.3917], ["B", 0.3852, 0.0501, 0.4561], ["O", 0.2725, 0.9404, 0.8936], ["Sc", 0.2325, 0.0718, 0.2892], ["O", 0.5107, 0.0994, 0.7684], ["O", 0.9236, 0.0911, 0.7676], ["O", 0.8335, 0.8589, 0.4607], ["O", 0.7268, 0.0321, 0.7886], ["O", 0.925, 0.5484, 0.4304], ["B", 0.2279, 0.4341, 0.5837], ["O", 0.6788, 0.4501, 0.8357], ["Sc", 0.6028, 0.0903, 0.6232], ["O", 0.3349, 0.4422, 0.3685], ["B", 0.2482, 0.9423, 0.0084], ["O", 0.3549, 0.6054, 0.2114], ["O", 0.4529, 0.2658, 0.2487], ["Sc", 0.6057, 0.1071, 0.9098], ["O", 0.5304, 0.6811, 0.3557], ["B", 0.7792, 0.932, 0.5303], ["B", 0.5736, 0.8023, 0.629], ["O", 0.3302, 0.9657, 0.0843], ["B", 0.6705, 0.7097, 0.9367], ["B", 0.0144, 0.1092, 0.6932], ["O", 0.4503, 0.8076, 0.055], ["Sc", 0.983, 0.8216, 0.9438], ["B", 0.606, 0.6308, 0.2832], ["O", 0.9533, 0.4929, 0.6277], ["O", 0.9313, 0.3138, 0.036], ["B", 0.4407, 0.9224, 0.0424], ["B", 0.1101, 0.2492, 0.2943], ["B", 0.3819, 0.5818, 0.8186], ["O", 0.7159, 0.6679, 0.2709], ["O", 0.7755, 0.1571, 0.6411], ["B", 0.1977, 0.6424, 0.8746], ["O", 0.7332, 0.0777, 0.0355], ["B", 0.5696, 0.6966, 0.4623], ["O", 0.0892, 0.8864, 0.8202], ["B", 0.4953, 0.1819, 0.3095], ["O", 0.8761, 0.6951, 0.0696], ["O", 0.0464, 0.0317, 0.6132], ["O", 0.2691, 0.0341, 0.458], ["O", 0.0736, 0.2047, 0.7032], ["Sc", 0.9846, 0.2529, 0.8658], ["O", 0.8841, 0.3164, 0.5751], ["B", 0.2437, 0.6156, 0.2227], ["O", 0.5417, 0.8793, 0.7056], ["B", 0.3636, 0.3992, 0.0242], ["O", 0.6838, 0.7581, 0.6457], ["O", 0.2498, 0.3178, 0.5931], ["O", 0.7545, 0.4201, 0.019], ["B", 0.1221, 0.6094, 0.0657], ["O", 0.6711, 0.6429, 0.4868], ["B", 0.9369, 0.7333, 0.1596], ["O", 0.5093, 0.9971, 0.9945], ["B", 0.6513, 0.2049, 0.4362], ["B", 0.3224, 0.2617, 0.6722], ["O", 0.4163, 0.0953, 0.348], ["O", 0.2498, 0.6861, 0.5733], ["O", 0.9103, 0.3644, 0.7731], ["O", 0.061, 0.7801, 0.5472], ["O", 0.7022, 0.655, 0.8371], ["O", 0.2857, 0.382, 0.1081], ["O", 0.1119, 0.6578, 0.955], ["O", 0.3602, 0.3416, 0.9233], ["O", 0.5833, 0.2219, 0.5263], ["O", 0.6083, 0.1736, 0.3332], ["O", 0.1249, 0.276, 0.936], ["O", 0.5143, 0.7636, 0.5373], ["O", 0.0741, 0.5125, 0.0986], ["Sc", 0.8319, 0.7057, 0.3997], ["B", 0.7224, 0.6476, 0.6009], ["O", 0.2555, 0.5027, 0.6688], ["Sc", 0.4225, 0.4284, 0.2266], ["Sc", 0.1699, 0.1478, 0.5575], ["Sc", 0.7306, 0.8543, 0.7846], ["O", 0.1508, 0.1952, 0.1974], ["O", 0.6785, 0.9786, 0.5186], ["O", 0.3045, 0.1488, 0.6696], ["Sc", 0.4607, 0.6441, 0.0783], ["Sc", 0.7471, 0.5764, 0.1229], ["O", 0.5739, 0.547, 0.2112], ["O", 0.1762, 0.6603, 0.7647], ["O", 0.8456, 0.6535, 0.5746], ["O", 0.1839, 0.6746, 0.1399], ["O", 0.2471, 0.9093, 0.7004], ["O", 0.6859, 0.8214, 0.94], ["O", 0.001, 0.8292, 0.1368], ["O", 0.1756, 0.4736, 0.4871], ["O", 0.9425, 0.6804, 0.2613], ["B", 0.8543, 0.3861, 0.0765], ["B", 0.9145, 0.388, 0.6633], ["O", 0.6503, 0.2715, 0.9213], ["O", 0.4506, 0.4911, 0.8225], ["Sc", 0.9892, 0.874, 0.6757], ["O", 0.4007, 0.3205, 0.7302], ["B", 0.8103, 0.2315, 0.5552], ["O", 0.3046, 0.6037, 0.9105], ["B", 0.4054, 0.3828, 0.8264], ["B", 0.0987, 0.8945, 0.1511], ["B", 0.2658, 0.6248, 0.6826], ["B", 0.9104, 0.5575, 0.5445], ["O", 0.9091, 0.9698, 0.9874], ["O", 0.7678, 0.2192, 0.4483], ["O", 0.1402, 0.9406, 0.2439], ["O", 0.1813, 0.565, 0.3104], ["O", 0.8941, 0.8075, 0.8022], ["B", 0.2012, 0.9097, 0.8032], ["O", 0.4505, 0.4699, 0.0521], ["Sc", 0.1169, 0.3328, 0.0844], ["O", 0.6958, 0.5526, 0.6683], ["B", 0.6923, 0.3751, 0.9223], ["B", 0.8185, 0.0206, 0.0129], ["Sc", 0.9987, 0.5072, 0.2752]]}, "structure_after_r2scan": {"lattice_angstrom": [[12.704, -0.464, -0.3], [-0.464, 10.636, 0.007], [-0.3, 0.007, 11.708]], "sites_fractional": [["B", 0.7042, 0.5332, 0.7963], ["O", 0.8781, 0.4484, 0.1733], ["O", 0.64, 0.6472, 0.0328], ["O", 0.4318, 0.9709, 0.5735], ["B", 0.2523, 0.5011, 0.3842], ["O", 0.1494, 0.9303, 0.0281], ["O", 0.8174, 0.9554, 0.6227], ["B", 0.8044, 0.075, 0.6948], ["O", 0.0568, 0.3553, 0.2994], ["Sc", 0.3787, 0.9842, 0.7325], ["B", 0.1635, 0.7803, 0.5637], ["O", 0.3597, 0.7574, 0.767], ["O", 0.1433, 0.1968, 0.4153], ["B", 0.3877, 0.0205, 0.4784], ["O", 0.2534, 0.9638, 0.8685], ["Sc", 0.2381, 0.0884, 0.3057], ["O", 0.5198, 0.043, 0.7847], ["O", 0.9127, 0.1166, 0.7286], ["O", 0.8237, 0.853, 0.4455], ["O", 0.7408, 0.0349, 0.7878], ["O", 0.9567, 0.5645, 0.4254], ["B", 0.2593, 0.4786, 0.5944], ["O", 0.6628, 0.4297, 0.8497], ["Sc", 0.5902, 0.0385, 0.6249], ["O", 0.3218, 0.4213, 0.3579], ["B", 0.248, 0.9365, 0.9842], ["O", 0.361, 0.596, 0.1799], ["O", 0.3757, 0.1951, 0.2555], ["Sc", 0.6252, 0.0474, 0.9243], ["O", 0.5558, 0.5485, 0.382], ["B", 0.7638, 0.9235, 0.5116], ["B", 0.6127, 0.7456, 0.6218], ["O", 0.3345, 0.9125, 0.0462], ["B", 0.6643, 0.717, 0.9384], ["B", 0.0041, 0.1239, 0.6647], ["O", 0.445, 0.7674, 0.964], ["Sc", 0.9886, 0.8445, 0.9281], ["B", 0.6082, 0.5502, 0.2823], ["O", 0.9962, 0.4896, 0.6202], ["O", 0.9272, 0.2966, 0.0337], ["B", 0.4352, 0.8891, 0.0112], ["B", 0.1032, 0.2459, 0.3172], ["B", 0.3753, 0.695, 0.8757], ["O", 0.7087, 0.609, 0.2732], ["O", 0.7458, 0.1604, 0.6256], ["B", 0.1811, 0.6769, 0.8734], ["O", 0.7598, 0.0443, 0.0565], ["B", 0.6056, 0.5917, 0.4806], ["O", 0.0701, 0.9234, 0.7964], ["B", 0.4556, 0.1601, 0.3287], ["O", 0.8724, 0.7248, 0.0451], ["O", 0.02, 0.0396, 0.5822], ["O", 0.2842, 0.0492, 0.4708], ["O", 0.0826, 0.2086, 0.7016], ["Sc", 0.98, 0.2317, 0.8681], ["O", 0.8584, 0.342, 0.5796], ["B", 0.2611, 0.6191, 0.2005], ["O", 0.5876, 0.8405, 0.685], ["B", 0.3204, 0.3907, 0.0118], ["O", 0.7218, 0.7299, 0.6313], ["O", 0.2746, 0.3508, 0.6089], ["O", 0.7678, 0.4117, 0.018], ["B", 0.1213, 0.6229, 0.0572], ["O", 0.712, 0.5739, 0.4963], ["B", 0.9335, 0.7549, 0.1417], ["O", 0.5141, 0.9751, 0.0253], ["B", 0.5955, 0.2422, 0.4609], ["B", 0.3453, 0.3, 0.6916], ["O", 0.4441, 0.0432, 0.38], ["O", 0.2583, 0.7551, 0.5875], ["O", 0.9262, 0.3721, 0.7784], ["O", 0.0677, 0.7902, 0.5389], ["O", 0.6972, 0.6537, 0.8413], ["O", 0.2588, 0.3675, 0.1023], ["O", 0.0948, 0.6747, 0.9469], ["O", 0.2924, 0.4095, 0.8994], ["O", 0.5446, 0.1956, 0.5496], ["O", 0.5409, 0.2461, 0.3518], ["O", 0.1094, 0.2387, 0.9524], ["O", 0.5523, 0.6593, 0.5544], ["O", 0.0677, 0.5193, 0.097], ["Sc", 0.8294, 0.6821, 0.3935], ["B", 0.7654, 0.6134, 0.6079], ["O", 0.286, 0.5581, 0.6828], ["Sc", 0.4017, 0.3918, 0.2229], ["Sc", 0.1885, 0.1458, 0.5844], ["Sc", 0.742, 0.8446, 0.7742], ["O", 0.1246, 0.182, 0.2183], ["O", 0.6676, 0.9582, 0.4933], ["O", 0.3331, 0.1739, 0.6939], ["Sc", 0.4798, 0.592, 0.054], ["Sc", 0.7736, 0.583, 0.1196], ["O", 0.5537, 0.497, 0.1912], ["O", 0.1708, 0.6994, 0.7604], ["O", 0.8769, 0.6475, 0.5774], ["O", 0.1991, 0.6863, 0.1238], ["O", 0.2105, 0.9759, 0.676], ["O", 0.6712, 0.8421, 0.9265], ["O", 0.0167, 0.8428, 0.1262], ["O", 0.2177, 0.5194, 0.4915], ["O", 0.9143, 0.6901, 0.2397], ["B", 0.8617, 0.375, 0.0753], ["B", 0.9259, 0.3967, 0.6676], ["O", 0.6571, 0.2323, 0.9449], ["O", 0.431, 0.5738, 0.8705], ["Sc", 0.9632, 0.869, 0.646], ["O", 0.4125, 0.3821, 0.7559], ["B", 0.7682, 0.2662, 0.5606], ["O", 0.2753, 0.6621, 0.9264], ["B", 0.3765, 0.4585, 0.8359], ["B", 0.1209, 0.9001, 0.1406], ["B", 0.272, 0.6902, 0.7002], ["B", 0.9491, 0.5609, 0.541], ["O", 0.9325, 0.0237, 0.9646], ["O", 0.7001, 0.2913, 0.4698], ["O", 0.1747, 0.9289, 0.2361], ["O", 0.2057, 0.5774, 0.2972], ["O", 0.8944, 0.8069, 0.7942], ["B", 0.1726, 0.9557, 0.7798], ["O", 0.4268, 0.4086, 0.0443], ["Sc", 0.0981, 0.3157, 0.0928], ["O", 0.7489, 0.5224, 0.6947], ["B", 0.6931, 0.3496, 0.9343], ["B", 0.8463, 0.0363, 0.0142], ["Sc", 0.0138, 0.52, 0.2693]]}, "run_times": ["r²SCAN and HSE06 on the channel's crystal in our DFT code (8 atoms): 41 s on 16 vCPUs (AMD EPYC).", "melt, quench and vibrations of the glass with PET-MAD, 6 runs (125 atoms): 2,438 to 2,941 s each on 4 vCPUs (AMD EPYC).", "r²SCAN relaxation of the glass in our DFT code, 6 runs (125 atoms): 363 to 1,267 s each on 16 vCPUs (AMD EPYC, Intel Xeon).", "levels of the glass in our DFT code, once with HSE06 and twice with dielectric-dependent PBE0, 6 runs (125 atoms): 294 to 540 s each on 16 vCPUs (AMD EPYC).", "melt and quench of the insulator on the channel with PET-MAD, 10 runs (250 atoms): 692 to 1,489 s each on 16 vCPUs (AMD EPYC, Intel Xeon).", "r²SCAN relaxation of the stack in our DFT code, 10 runs (250 atoms): 233 to 626 s each on 16 vCPUs (AMD EPYC, Intel Xeon)."]}